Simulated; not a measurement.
{"formula": "BaMgAgAl2", "space_group": "Imm2", "property": "Bader charges", "method": {"name": "r²SCAN, with Bader's analysis of the density", "program": "our DFT code", "known_error": "In our tests on over 100 crystals, our DFT code's and VASP's mean charges of an element differed by 0.01 e in the median, and by about 0.3 e at most, in perchlorates, where our DFT code's match a calculation with all the electrons."}, "notes": ["Sites are numbered by element in the order of the structure's list, and are given only where an element's atoms differ by 0.05 e or more.", "A Bader charge is not an oxidation state: in a salt it's usually smaller, and in an alloy it also counts how the atoms share the space.", "Our own script averages the atoms' charges, and gives any maximum of the density on a bond between two like atoms of a non-metal or metalloid to those atoms.", "Electrons between the atoms, as in an electride, count as an atom's unless the density has a maximum there."], "caution": "The crystal's structure or ground state is in some doubt; see the notes after the results.", "values": {"mean_charges_e": {"Ba": 1.19, "Mg": 1.38, "Ag": -1.52, "Al": -0.53}, "charges_of_unlike_sites_e": {"Al1": -0.94, "Al2": -0.12}, "mean_basin_volumes_Å3": {"Ba": 27.9, "Mg": 8.6, "Ag": 34.0, "Al": 27.4}}, "structure": {"cell": {"a": 4.551, "b": 4.71, "c": 11.688}, "sites": [["Ba", "2a", 0, 0, 0], ["Mg", "2b", 0, 0.5, 0.2516], ["Ag", "2a", 0, 0, 0.6173], ["Al", "2a", 0, 0, 0.3836], ["Al", "2b", 0, 0.5, 0.7513]], "relaxed_in": "r²SCAN", "starting_structure": "a calculated one from the Alexandria database"}, "ground_state": {"method": "r²SCAN", "program": "our DFT code", "energy_above_hull_meV_per_atom": 36, "magnetic_order": "ferromagnetic", "kind_of_order_is_decided_in_this_method": false}, "notes_on_the_results": {"notes": ["The remaining notes are on the crystal's structure and ground state.", "The magnetic order is undecided, since no order with opposed spins was tried. DFT often gives a metal weak moments that the real one lacks, so this one's may not be real."]}, "run_times": {"this_property": ["Our DFT code, r²SCAN single point with Bader charges (5 atoms, 864 k-points, spin-polarised): 1.7 min on 4 vCPUs (AMD EPYC)."]}}